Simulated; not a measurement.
{"material": "amorphous Ge₂₆Se₆₉Te₅", "family": "selector and phase-change alloys", "design": {"base": "Se", "second": "Ge", "second_percent": 26, "third": "Te", "third_percent": 5, "fourth": null, "fourth_percent": 0}, "nominal_atomic_percent": {"Ge": 26.0, "Se": 69.0, "Te": 5.0}, "method": "One cell of this glass, which learned potentials quenched from the melt and DFT then relaxed. One cell's values scatter about the glass's. The melts were cooled under a load, which was chosen to bring six trial glasses near their measured densities. So fast a quench leaves more disorder than a real glass has, and the composition may really crystallise or unmix. VASP then calculated the cells in r²SCAN+rVV10 at one k-point, without spin. A cell counts as relaxed if no force is over 0.15 eV/Å. A learned potential proposes how the ions follow a strain or a field, and directions in which it slides are pinned. That can leave one cell's modulus a fifth too high. The moduli are Voigt's averages, an upper bound. Neighbours are counted within 0.4 Å of the sum of their covalent radii but not across four-membered rings, and their means are over the atoms. The mean bond length averages each kind of bond's median. The formation energy is from the elements' crystals and molecules, whose runs had their own cutoff and k-meshes, with no correction. The electrons' responses are plain r²SCAN's. The spectrum is of independent electrons on a finer mesh, with the empty bands raised by HSE06's shift. Tauc's line is fitted where α is 100,000 to 400,000 per cm. The index is at 1550 nm, from that spectrum alone. The index leaves out the defects' absorption, below the Tauc gap or under 0.25 eV in r²SCAN. A nearly gapless cell's index can be a fifth from the others'.", "check_against_measurements": {"summary": "Against measurements on chalcogenide films and glasses, this method's mean error, and its root-mean-square error in a change, were: density 3% low and 4% (32 cases, and 1 with no value); Young's modulus 14% low and 20% (32 cases); index 7% high and 11% (18 cases); dielectric constant κ 4% high and 24% (8 cases, and 2 with no value); Tauc gap 22% low and 29% (27 cases). Over amorphous materials of all sorts, they were 1% high and 2% for 50 bond lengths, and 1% high and 13% for 53 coordination numbers. Between like materials the Tauc gap did no better than predicting no change. There were too few cases to judge dielectric constant κ. No formation energy or thermal conductivity was compared.", "properties": {"density": {"bar": "met", "least_change_taken_as_resolved": "10%"}, "Young's modulus": {"bar": "missed, with an error in a change of 20%, against a bar of 13% and 44% for predicting no change", "least_change_taken_as_resolved": "22%"}, "refractive index": {"bar": "missed, with an error in a change of 11%, against a bar of 3.5% and 22% for predicting no change", "least_change_taken_as_resolved": "13%"}, "mean bond length": {"bar": "missed, with an error in a change of 2.7% among films, against a bar of 2% and 22% for predicting no change", "least_change_taken_as_resolved": "4%"}, "mean coordination number": {"bar": "missed, with an error in a change of 13% (15% among films), against a bar of 10% and 69% for predicting no change", "least_change_taken_as_resolved": "17%"}}, "failed": {"Tauc gap, between like materials": "an error in a change of 29%, against a bar of 9% and 24% for predicting no change"}}, "atoms_in_the_cell": {"Ge": 26, "Se": 69, "Te": 5}, "density_g_per_cm3": 4.109, "youngs_modulus_gpa": 13.525, "mean_coordination": 2.52, "mean_bond_length_angstrom": 2.39, "formation_energy_ev_per_atom": -0.154, "bulk_modulus_gpa": 10.897, "shear_modulus_gpa": 5.229, "failures": [], "structure_from_the_learned_potential": {"cubic_cell_side_angstrom": 14.784, "positions_angstrom": {"Ge": [[8.23, 12.598, 11.846], [0.275, 8.201, 13.578], [5.981, 12.702, 2.932], [8.816, 8.944, 11.635], [0.296, 11.58, 13.005], [1.59, 4.249, 4.754], [10.654, 2.024, 5.91], [11.897, 10.671, 3.749], [8.18, 6.931, 13.82], [11.842, 13.3, 13.132], [14.214, 1.893, 7.076], [8.472, 3.286, 13.945], [3.996, 4.377, 1.89], [8.92, 12.085, 3.188], [13.488, 5.08, 13.079], [11.074, 2.039, 13.051], [1.12, 7.159, 5.315], [14.551, 14.054, 0.796], [12.464, 7.903, 4.746], [4.046, 3.019, 10.864], [5.74, 14.747, 10.734], [2.209, 9.99, 7.088], [2.482, 5.474, 13.072], [9.901, 5.112, 4.587], [2.628, 13.37, 2.605], [0.645, 9.748, 10.171]], "Se": [[6.742, 13.486, 8.98], [11.175, 2.026, 3.59], [5.325, 14.535, 4.274], [11.922, 0.32, 11.635], [10.974, 9.536, 5.613], [11.599, 6.071, 12.012], [12.034, 3.318, 9.6], [9.733, 8.737, 13.805], [1.022, 0.165, 7.409], [8.937, 13.632, 9.811], [12.88, 11.428, 12.091], [6.047, 7.592, 14.59], [4.282, 5.277, 11.544], [10.087, 13.015, 5.083], [7.807, 13.6, 1.741], [0.607, 1.322, 1.617], [6.035, 3.167, 1.586], [13.994, 8.365, 11.432], [7.072, 10.551, 11.499], [0.276, 10.17, 0.111], [13.865, 7.246, 6.521], [0.645, 4.804, 11.718], [4.172, 11.843, 1.679], [0.439, 12.502, 2.499], [14.321, 3.065, 5.014], [12.182, 0.627, 7.067], [10.432, 9.175, 9.91], [9.758, 12.271, 13.604], [2.79, 0.53, 1.263], [1.89, 8.319, 8.756], [10.788, 4.276, 6.621], [2.471, 9.079, 4.933], [6.654, 14.075, 12.806], [13.674, 9.237, 3.178], [2.382, 5.579, 6.537], [14.33, 3.069, 9.159], [0.904, 6.007, 3.253], [9.229, 5.234, 0.296], [11.885, 5.657, 9.736], [12.845, 3.115, 14.24], [4.181, 6.659, 2.661], [12.223, 13.832, 0.653], [2.603, 7.758, 13.574], [7.046, 10.938, 4.076], [3.027, 1.567, 12.439], [4.201, 11.126, 7.75], [7.084, 2.843, 6.989], [0.265, 11.29, 6.813], [6.366, 7.203, 2.132], [9.248, 3.29, 3.18], [7.772, 6.8, 11.478], [11.479, 6.302, 3.298], [9.661, 1.429, 0.078], [6.134, 2.971, 14.004], [3.231, 13.673, 4.892], [6.257, 2.291, 10.475], [2.829, 3.414, 8.849], [7.967, 6.369, 5.187], [3.279, 2.972, 3.708], [2.414, 3.958, 0.126], [7.619, 9.563, 7.167], [14.021, 11.265, 8.958], [12.316, 12.946, 4.317], [13.84, 6.625, 0.066], [0.882, 13.777, 13.521], [10.352, 10.681, 1.969], [9.436, 3.18, 11.779], [8.446, 1.091, 6.176], [2.083, 10.984, 11.556]], "Te": [[5.394, 8.954, 8.344], [9.112, 7.807, 8.195], [3.127, 1.575, 7.135], [6.24, 4.441, 5.193], [3.17, 14.458, 10.739]]}}, "structure_relaxed_by_dft": {"cubic_cell_side_angstrom": 14.772, "positions_angstrom": {"Ge": [[8.26, 12.631, 11.845], [0.235, 8.224, 13.515], [5.984, 12.669, 2.967], [8.901, 8.969, 11.597], [0.296, 11.598, 12.994], [1.592, 4.237, 4.831], [10.617, 1.956, 5.879], [11.932, 10.635, 3.698], [8.147, 6.938, 13.755], [11.846, 13.332, 13.109], [14.15, 1.829, 7.114], [8.37, 3.249, 13.908], [3.908, 4.366, 1.888], [8.959, 12.062, 3.124], [13.474, 5.116, 13.044], [11.049, 2.093, 13.004], [1.165, 7.189, 5.328], [14.538, 14.042, 0.842], [12.489, 7.865, 4.751], [4.007, 3.013, 10.891], [5.736, 14.733, 10.776], [2.277, 10.067, 7.052], [2.449, 5.486, 13.07], [9.918, 5.058, 4.532], [2.606, 13.316, 2.672], [0.656, 9.778, 10.125]], "Se": [[6.777, 13.546, 8.986], [11.185, 1.916, 3.57], [5.303, 14.452, 4.378], [11.936, 0.367, 11.609], [10.971, 9.518, 5.564], [11.596, 6.081, 11.949], [11.983, 3.265, 9.629], [9.779, 8.679, 13.791], [1.01, 0.135, 7.461], [8.953, 13.761, 9.853], [12.883, 11.476, 12.04], [6.064, 7.726, 14.57], [4.269, 5.273, 11.576], [10.109, 12.913, 5.062], [7.787, 13.639, 1.768], [0.635, 1.301, 1.708], [5.962, 3.151, 1.624], [13.942, 8.4, 11.352], [7.151, 10.573, 11.454], [0.21, 10.172, 0.101], [13.892, 7.247, 6.548], [0.631, 4.88, 11.658], [4.165, 11.788, 1.745], [0.416, 12.444, 2.529], [14.265, 3.128, 5.122], [12.115, 0.575, 7.097], [10.492, 9.208, 9.839], [9.786, 12.259, 13.593], [2.801, 0.487, 1.327], [1.961, 8.384, 8.729], [10.739, 4.213, 6.599], [2.501, 9.119, 4.895], [6.622, 14.025, 12.844], [13.7, 9.16, 3.147], [2.449, 5.625, 6.554], [14.261, 2.851, 9.278], [0.886, 5.977, 3.295], [9.087, 5.206, 0.296], [11.962, 5.627, 9.693], [12.832, 3.155, 14.204], [4.119, 6.66, 2.613], [12.206, 13.837, 0.652], [2.567, 7.779, 13.56], [7.105, 10.883, 4.028], [2.91, 1.561, 12.406], [4.219, 11.254, 7.795], [7.131, 2.855, 7.015], [0.213, 11.143, 6.717], [6.324, 7.157, 2.09], [9.332, 3.253, 3.071], [7.774, 6.866, 11.395], [11.538, 6.251, 3.292], [9.652, 1.44, 0.042], [6.035, 2.819, 14.052], [3.187, 13.624, 4.963], [6.239, 2.304, 10.595], [2.819, 3.42, 8.87], [7.984, 6.33, 5.119], [3.227, 2.939, 3.723], [2.337, 3.927, 0.107], [7.616, 9.523, 7.095], [14.163, 11.434, 8.922], [12.343, 12.909, 4.287], [13.807, 6.649, 0.049], [0.892, 13.784, 13.554], [10.386, 10.657, 1.896], [9.366, 3.195, 11.739], [8.398, 1.08, 6.078], [2.085, 10.974, 11.572]], "Te": [[5.396, 9.057, 8.374], [9.114, 7.818, 8.198], [3.043, 1.61, 7.101], [6.296, 4.377, 5.188], [3.17, 14.437, 10.717]]}}, "run_times": ["melt and quench on a learned NEP in LAMMPS, and an anneal on PET-MAD-S 1.6, 6 runs (100 atoms): 818 to 937 s each on 4 vCPUs (AMD EPYC, Intel Xeon).", "r²SCAN+rVV10 relaxation in VASP, 6 runs (100 atoms): 392 to 1,529 s each on 16 vCPUs (AMD EPYC, Intel Xeon).", "r²SCAN response to a field in VASP, 4 runs (100 atoms): 997 to 1,492 s each on 16 vCPUs (AMD EPYC, Intel Xeon).", "r²SCAN+rVV10 force constants in VASP, 4 runs (100 atoms): 456 to 1,003 s each on 16 vCPUs (AMD EPYC, Intel Xeon).", "r²SCAN+rVV10 elastic constants in VASP, 6 runs (100 atoms): 509 to 1,298 s each on 16 vCPUs (AMD EPYC, Intel Xeon).", "HSE06 levels in VASP, 4 runs (100 atoms): 143 to 209 s each on 16 vCPUs (AMD EPYC).", "r²SCAN optical spectrum in VASP, 4 runs (100 atoms): 423 to 644 s each on 16 vCPUs (AMD EPYC, Intel Xeon)."]}